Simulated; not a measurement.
{"material": "amorphous Y₀.₇Lu₀.₃O₁.₅ on GaN", "family": "amorphous insulators on GaN and silicon carbide", "design": {"channel": "GaN", "host": "Y", "guest": "Lu", "share": 0.3, "nitrogen": 0}, "what": "one periodic stack of partly crystallised Y₀.₇Lu₀.₃O₁.₅ and GaN(0001), with two interfaces", "formula": "Ga120Lu12Y28H18N120O69", "method": "Quenched from the melt with the learned potential PET-MAD, and partly relaxed in r²SCAN with the channel's inner planes held. The barriers use this stack's line-up, HSE06 edges for the channel, and dielectric-dependent PBE0 edges for the vibrating glass. The channel is two mirrored halves, whose backs are capped with hydrogen and face each other across a gap.", "check_against_measurements": {"summary": "Barriers for holes were compared with 18 photoemission values from three groups, mostly of simple oxides on GaN. A change of insulator within one group's values was 0.63 eV off, against 1.03 eV for predicting no change, but among the metal oxides alone it was hardly better than predicting no change. Barriers for electrons failed the same check (1.6 eV off, no better than no change), and oxynitrides, the interface's own dipole and the other properties are unchecked.", "properties": {"barrier for holes": {"bar": "missed, with an error in a change of 0.63 eV, where 0.5 was allowed and predicting no change gives 1.03", "least_change_taken_as_resolved": "0.65 eV"}}, "failed": {"barrier for electrons": "an error in a change of 1.63 eV, against a bar of 0.50 and 1.60 for predicting no change"}}, "known_limit": "Against 12 measured cases on GaN and SiC, ten of this method's conduction edges were within about 0.8 eV, as often high as low. MgO's was about 3 eV too low, and that of an oxide of Al and Ti 1.5 eV too high. So a change in the barrier for electrons between insulators was no better than predicting none.", "caveats": ["By our own rule, a cell is partly crystallised if its cations' strongest Bragg peak is over half a perfect crystal's. Glassy ones have 0.15 to 0.4 of it, and some lie between.", "The hybrid's gaps of these glasses can miss those of real films by about 2 eV either way. Silica's is 9.9 eV against a measured 8.9 (Afanas'ev and Stesmans, 2000), and MgO's barriers on GaN are 2.3 eV for holes and 0.1 for electrons, against a measured 1.2 and 2.8 (Supardan and colleagues, 2019)."], "quench_ps": 13.8, "partly_crystallised": true, "strongest_bragg_peak_of_the_cations": 0.647, "barriers_ev": {"electrons": 0.759, "holes": 1.697}, "r2scan_gap_at_one_k_point_ev": 1.787, "largest_force_left_ev_angstrom": 0.052, "structure_from_learned_potential": {"lattice_angstrom": [[9.567, 5.524, 0.0], [-9.567, 5.524, 0.0], [0.0, 0.0, 45.405]], "sites_fractional": [["Ga", 0.993, 0.4967, 0.6174], ["Ga", 0.162, 0.8293, 0.618], ["Ga", 0.9962, 0.0002, 0.615], ["Ga", 0.1634, 0.3317, 0.6175], ["Ga", 0.3275, 0.6654, 0.6198], ["Ga", 0.329, 0.1681, 0.6183], ["Ga", 0.4953, 0.4986, 0.619], ["Ga", 0.6674, 0.836, 0.6195], ["Ga", 0.4988, 0.0008, 0.6096], ["Ga", 0.663, 0.3342, 0.6181], ["Ga", 0.8272, 0.6638, 0.6179], ["Ga", 0.8271, 0.1652, 0.6171], ["N", 0.1631, 0.6649, 0.604], ["N", 0.329, 0.9984, 0.6042], ["N", 0.1642, 0.1669, 0.6025], ["N", 0.3312, 0.5023, 0.6042], ["N", 0.4969, 0.8315, 0.6044], ["N", 0.4955, 0.3328, 0.604], ["N", 0.6617, 0.6672, 0.6044], ["N", 0.8281, 0.9994, 0.6028], ["N", 0.6628, 0.1687, 0.6022], ["N", 0.8289, 0.4983, 0.6029], ["N", 0.9969, 0.8306, 0.6036], ["N", 0.9952, 0.331, 0.6037], ["Ga", 0.1665, 0.6661, 0.561], ["Ga", 0.3308, 0.0, 0.5601], ["Ga", 0.1666, 0.1673, 0.5603], ["Ga", 0.3334, 0.5003, 0.5613], ["Ga", 0.4998, 0.8307, 0.5604], ["Ga", 0.4997, 0.3337, 0.5611], ["Ga", 0.666, 0.6665, 0.5613], ["Ga", 0.8322, 0.9997, 0.5604], ["Ga", 0.6683, 0.1691, 0.5594], ["Ga", 0.833, 0.4999, 0.5606], ["Ga", 0.9992, 0.8323, 0.5607], ["Ga", 0.9999, 0.3332, 0.5608], ["N", 0.0, 0.5, 0.5466], ["N", 0.1667, 0.8333, 0.5466], ["N", 0.0, 0.0, 0.5466], ["N", 0.1667, 0.3333, 0.5466], ["N", 0.3333, 0.6667, 0.5466], ["N", 0.3333, 0.1667, 0.5466], ["N", 0.5, 0.5, 0.5466], ["N", 0.6667, 0.8333, 0.5466], ["N", 0.5, 0.0, 0.5466], ["N", 0.6667, 0.3333, 0.5466], ["N", 0.8333, 0.6667, 0.5466], ["N", 0.8333, 0.1667, 0.5466], ["Ga", 0.0, 0.5, 0.5035], ["Ga", 0.1667, 0.8333, 0.5035], ["Ga", 0.0, 0.0, 0.5035], ["Ga", 0.1667, 0.3333, 0.5035], ["Ga", 0.3333, 0.6667, 0.5035], ["Ga", 0.3333, 0.1667, 0.5035], ["Ga", 0.5, 0.5, 0.5035], ["Ga", 0.6667, 0.8333, 0.5035], ["Ga", 0.5, 0.0, 0.5035], ["Ga", 0.6667, 0.3333, 0.5035], ["Ga", 0.8333, 0.6667, 0.5035], ["Ga", 0.8333, 0.1667, 0.5035], ["N", 0.1667, 0.6667, 0.4894], ["N", 0.3333, 1.0, 0.4894], ["N", 0.1667, 0.1667, 0.4894], ["N", 0.3333, 0.5, 0.4894], ["N", 0.5, 0.8333, 0.4894], ["N", 0.5, 0.3333, 0.4894], ["N", 0.6667, 0.6667, 0.4894], ["N", 0.8333, 1.0, 0.4894], ["N", 0.6667, 0.1667, 0.4894], ["N", 0.8333, 0.5, 0.4894], ["N", 0.0, 0.8333, 0.4894], ["N", 1.0, 0.3333, 0.4894], ["Ga", 0.1667, 0.6667, 0.4463], ["Ga", 0.3333, 1.0, 0.4463], ["Ga", 0.1667, 0.1667, 0.4463], ["Ga", 0.3333, 0.5, 0.4463], ["Ga", 0.5, 0.8333, 0.4463], ["Ga", 0.5, 0.3333, 0.4463], ["Ga", 0.6667, 0.6667, 0.4463], ["Ga", 0.8333, 1.0, 0.4463], ["Ga", 0.6667, 0.1667, 0.4463], ["Ga", 0.8333, 0.5, 0.4463], ["Ga", 0.0, 0.8333, 0.4463], ["Ga", 1.0, 0.3333, 0.4463], ["N", 0.0, 0.5, 0.4322], ["N", 0.1667, 0.8333, 0.4322], ["N", 0.0, 0.0, 0.4322], ["N", 0.1667, 0.3333, 0.4322], ["N", 0.3333, 0.6667, 0.4322], ["N", 0.3333, 0.1667, 0.4322], ["N", 0.5, 0.5, 0.4322], ["N", 0.6667, 0.8333, 0.4322], ["N", 0.5, 0.0, 0.4322], ["N", 0.6667, 0.3333, 0.4322], ["N", 0.8333, 0.6667, 0.4322], ["N", 0.8333, 0.1667, 0.4322], ["Ga", 0.0, 0.5, 0.3891], ["Ga", 0.1667, 0.8333, 0.3891], ["Ga", 0.0, 0.0, 0.3891], ["Ga", 0.1667, 0.3333, 0.3891], ["Ga", 0.3333, 0.6667, 0.3891], ["Ga", 0.3333, 0.1667, 0.3891], ["Ga", 0.5, 0.5, 0.3891], ["Ga", 0.6667, 0.8333, 0.3891], ["Ga", 0.5, 0.0, 0.3891], ["Ga", 0.6667, 0.3333, 0.3891], ["Ga", 0.8333, 0.6667, 0.3891], ["Ga", 0.8333, 0.1667, 0.3891], ["N", 0.1667, 0.6667, 0.375], ["N", 0.3333, 1.0, 0.375], ["N", 0.1667, 0.1667, 0.375], ["N", 0.3333, 0.5, 0.375], ["N", 0.5, 0.8333, 0.375], ["N", 0.5, 0.3333, 0.375], ["N", 0.6667, 0.6667, 0.375], ["N", 0.8333, 1.0, 0.375], ["N", 0.6667, 0.1667, 0.375], ["N", 0.8333, 0.5, 0.375], ["N", 0.0, 0.8333, 0.375], ["N", 1.0, 0.3333, 0.375], ["H", 0.3333, 1.0, 0.3526], ["H", 0.1667, 0.1667, 0.3526], ["H", 0.3333, 0.5, 0.3526], ["H", 0.5, 0.8333, 0.3526], ["H", 0.6667, 0.6667, 0.3526], ["H", 0.6667, 0.1667, 0.3526], ["H", 0.8333, 0.5, 0.3526], ["H", 0.0, 0.8333, 0.3526], ["H", 1.0, 0.3333, 0.3526], ["Ga", 0.9989, 0.5051, 0.9983], ["Ga", 0.1708, 0.8375, 0.0014], ["Ga", 0.0088, 0.0056, 0.9986], ["Ga", 0.1681, 0.3392, 0.9999], ["Ga", 0.3324, 0.6707, 0.9996], ["Ga", 0.3385, 0.1735, 0.9983], ["Ga", 0.4964, 0.506, 0.0002], ["Ga", 0.6713, 0.8366, 0.001], ["Ga", 0.5083, 0.0048, 0.999], ["Ga", 0.6682, 0.3372, 0.0023], ["Ga", 0.8346, 0.6705, 0.9998], ["Ga", 0.839, 0.1682, 0.998], ["N", 0.1662, 0.6685, 0.0144], ["N", 0.3403, 0.0071, 0.0134], ["N", 0.1717, 0.1726, 0.0135], ["N", 0.3322, 0.5048, 0.0147], ["N", 0.5023, 0.8362, 0.0137], ["N", 0.5, 0.3392, 0.0141], ["N", 0.6676, 0.6683, 0.0145], ["N", 0.8403, 0.0042, 0.0136], ["N", 0.6731, 0.1702, 0.014], ["N", 0.8356, 0.505, 0.0146], ["N", 0.0019, 0.8373, 0.0139], ["N", 0.9996, 0.3375, 0.0131], ["Ga", 0.1664, 0.6662, 0.057], ["Ga", 0.3349, 0.0016, 0.0566], ["Ga", 0.1676, 0.1674, 0.0566], ["Ga", 0.3332, 0.5006, 0.0572], ["Ga", 0.5, 0.8336, 0.0568], ["Ga", 0.4992, 0.3339, 0.057], ["Ga", 0.6668, 0.6665, 0.0572], ["Ga", 0.8348, 0.0011, 0.0567], ["Ga", 0.6679, 0.1666, 0.0569], ["Ga", 0.8346, 0.5011, 0.0572], ["Ga", 1.0, 0.834, 0.0569], ["Ga", 0.9995, 0.3339, 0.0563], ["N", 0.0, 0.5, 0.0713], ["N", 0.1667, 0.8333, 0.0713], ["N", 0.0, 0.0, 0.0713], ["N", 0.1667, 0.3333, 0.0713], ["N", 0.3333, 0.6667, 0.0713], ["N", 0.3333, 0.1667, 0.0713], ["N", 0.5, 0.5, 0.0713], ["N", 0.6667, 0.8333, 0.0713], ["N", 0.5, 0.0, 0.0713], ["N", 0.6667, 0.3333, 0.0713], ["N", 0.8333, 0.6667, 0.0713], ["N", 0.8333, 0.1667, 0.0713], ["Ga", 0.0, 0.5, 0.1144], ["Ga", 0.1667, 0.8333, 0.1144], ["Ga", 0.0, 0.0, 0.1144], ["Ga", 0.1667, 0.3333, 0.1144], ["Ga", 0.3333, 0.6667, 0.1144], ["Ga", 0.3333, 0.1667, 0.1144], ["Ga", 0.5, 0.5, 0.1144], ["Ga", 0.6667, 0.8333, 0.1144], ["Ga", 0.5, 0.0, 0.1144], ["Ga", 0.6667, 0.3333, 0.1144], ["Ga", 0.8333, 0.6667, 0.1144], ["Ga", 0.8333, 0.1667, 0.1144], ["N", 0.1667, 0.6667, 0.1285], ["N", 0.3333, 1.0, 0.1285], ["N", 0.1667, 0.1667, 0.1285], ["N", 0.3333, 0.5, 0.1285], ["N", 0.5, 0.8333, 0.1285], ["N", 0.5, 0.3333, 0.1285], ["N", 0.6667, 0.6667, 0.1285], ["N", 0.8333, 1.0, 0.1285], ["N", 0.6667, 0.1667, 0.1285], ["N", 0.8333, 0.5, 0.1285], ["N", 0.0, 0.8333, 0.1285], ["N", 1.0, 0.3333, 0.1285], ["Ga", 0.1667, 0.6667, 0.1716], ["Ga", 0.3333, 1.0, 0.1716], ["Ga", 0.1667, 0.1667, 0.1716], ["Ga", 0.3333, 0.5, 0.1716], ["Ga", 0.5, 0.8333, 0.1716], ["Ga", 0.5, 0.3333, 0.1716], ["Ga", 0.6667, 0.6667, 0.1716], ["Ga", 0.8333, 1.0, 0.1716], ["Ga", 0.6667, 0.1667, 0.1716], ["Ga", 0.8333, 0.5, 0.1716], ["Ga", 0.0, 0.8333, 0.1716], ["Ga", 1.0, 0.3333, 0.1716], ["N", 0.0, 0.5, 0.1857], ["N", 0.1667, 0.8333, 0.1857], ["N", 0.0, 0.0, 0.1857], ["N", 0.1667, 0.3333, 0.1857], ["N", 0.3333, 0.6667, 0.1857], ["N", 0.3333, 0.1667, 0.1857], ["N", 0.5, 0.5, 0.1857], ["N", 0.6667, 0.8333, 0.1857], ["N", 0.5, 0.0, 0.1857], ["N", 0.6667, 0.3333, 0.1857], ["N", 0.8333, 0.6667, 0.1857], ["N", 0.8333, 0.1667, 0.1857], ["Ga", 0.0, 0.5, 0.2288], ["Ga", 0.1667, 0.8333, 0.2288], ["Ga", 0.0, 0.0, 0.2288], ["Ga", 0.1667, 0.3333, 0.2288], ["Ga", 0.3333, 0.6667, 0.2288], ["Ga", 0.3333, 0.1667, 0.2288], ["Ga", 0.5, 0.5, 0.2288], ["Ga", 0.6667, 0.8333, 0.2288], ["Ga", 0.5, 0.0, 0.2288], ["Ga", 0.6667, 0.3333, 0.2288], ["Ga", 0.8333, 0.6667, 0.2288], ["Ga", 0.8333, 0.1667, 0.2288], ["N", 0.1667, 0.6667, 0.2429], ["N", 0.3333, 1.0, 0.2429], ["N", 0.1667, 0.1667, 0.2429], ["N", 0.3333, 0.5, 0.2429], ["N", 0.5, 0.8333, 0.2429], ["N", 0.5, 0.3333, 0.2429], ["N", 0.6667, 0.6667, 0.2429], ["N", 0.8333, 1.0, 0.2429], ["N", 0.6667, 0.1667, 0.2429], ["N", 0.8333, 0.5, 0.2429], ["N", 0.0, 0.8333, 0.2429], ["N", 1.0, 0.3333, 0.2429], ["H", 0.3333, 1.0, 0.2654], ["H", 0.1667, 0.1667, 0.2654], ["H", 0.3333, 0.5, 0.2654], ["H", 0.5, 0.8333, 0.2654], ["H", 0.6667, 0.6667, 0.2654], ["H", 0.6667, 0.1667, 0.2654], ["H", 0.8333, 0.5, 0.2654], ["H", 0.0, 0.8333, 0.2654], ["H", 1.0, 0.3333, 0.2654], ["O", 0.6628, 0.3415, 0.9621], ["Y", 0.9679, 0.5555, 0.754], ["O", 0.831, 0.6659, 0.9588], ["O", 0.2897, 0.0418, 0.7805], ["O", 0.8126, 0.448, 0.7871], ["O", 0.1786, 0.8517, 0.839], ["O", 0.3273, 0.6709, 0.9589], ["Y", 0.7532, 0.2325, 0.8068], ["Lu", 0.3579, 0.4906, 0.8743], ["O", 0.9896, 0.4957, 0.6578], ["Y", 0.8526, 0.4421, 0.8714], ["Y", 0.4738, 0.1711, 0.7469], ["Y", 0.2987, 0.2761, 0.7991], ["O", 0.0299, 0.0233, 0.9576], ["O", 0.5278, 0.021, 0.9582], ["O", 0.5602, 0.5721, 0.8969], ["O", 0.4883, 0.3113, 0.7114], ["O", 0.6392, 0.6301, 0.7145], ["O", 0.5215, 0.0878, 0.8985], ["O", 0.4595, 0.7943, 0.7196], ["O", 0.3153, 0.4815, 0.7846], ["Lu", 0.7596, 0.2662, 0.6897], ["O", 0.9347, 0.8861, 0.8373], ["Y", 0.1202, 0.9695, 0.7492], ["O", 0.4595, 0.8863, 0.8442], ["O", 0.9987, 0.5214, 0.9573], ["O", 0.9462, 0.262, 0.7037], ["Y", 0.6481, 0.5004, 0.9385], ["Y", 0.5064, 0.6738, 0.6865], ["O", 0.179, 0.8456, 0.9612], ["Y", 0.8492, 0.0218, 0.6838], ["O", 0.6818, 0.3867, 0.9025], ["Y", 0.3246, 0.8409, 0.694], ["O", 0.8407, 0.155, 0.9566], ["O", 0.1192, 0.1323, 0.7133], ["O", 0.4898, 0.4907, 0.6601], ["O", 0.2902, 0.5847, 0.8405], ["Y", 0.0165, 0.7099, 0.9325], ["Y", 0.3558, 0.9035, 0.8038], ["Lu", 0.1277, 0.4666, 0.8091], ["Lu", 0.6358, 0.0131, 0.8717], ["O", 0.9828, 0.9938, 0.655], ["O", 0.6655, 0.845, 0.66], ["O", 0.3024, 0.4901, 0.711], ["O", 0.8327, 0.4808, 0.7119], ["O", 0.6826, 0.8368, 0.9606], ["O", 0.0487, 0.5772, 0.8943], ["Y", 0.504, 0.2531, 0.8763], ["Y", 0.9839, 0.73, 0.816], ["O", 0.5585, 0.0799, 0.7821], ["O", 0.8163, 0.2274, 0.8916], ["Y", 0.349, 0.0038, 0.9358], ["O", 0.915, 0.7897, 0.9004], ["O", 0.3281, 0.6797, 0.6605], ["O", 0.1615, 0.8271, 0.6596], ["Y", 0.5083, 0.7064, 0.9335], ["Y", 0.8481, 0.9823, 0.9331], ["Lu", 0.9932, 0.2386, 0.8704], ["Y", 0.7527, 0.7353, 0.8722], ["O", 0.1723, 0.3398, 0.6574], ["O", 0.3023, 0.1515, 0.6577], ["O", 0.1491, 0.6666, 0.7893], ["O", 0.0026, 0.0793, 0.8951], ["Y", 0.2936, 0.6122, 0.7487], ["O", 0.7874, 0.1437, 0.6563], ["O", 0.6703, 0.6712, 0.7895], ["Y", 0.3139, 0.3103, 0.6902], ["O", 0.3412, 0.1774, 0.9568], ["O", 0.8079, 0.5923, 0.8449], ["O", 0.9503, 0.3837, 0.8363], ["O", 0.9781, 0.8201, 0.7113], ["O", 0.6151, 0.1108, 0.7191], ["Y", 0.7008, 0.2099, 0.9344], ["O", 0.8142, 0.6388, 0.6576], ["O", 0.2863, 0.9904, 0.7175], ["O", 0.6775, 0.8732, 0.8955], ["Lu", 0.1208, 0.4563, 0.6853], ["O", 0.1117, 0.25, 0.8289], ["Y", 0.1582, 0.5066, 0.9324], ["O", 0.3453, 0.6488, 0.8996], ["Lu", 0.7796, 0.7497, 0.7457], ["O", 0.1737, 0.3631, 0.8974], ["O", 0.6592, 0.3253, 0.6578], ["O", 0.2907, 0.1647, 0.8903], ["Lu", 0.001, 0.2101, 0.745], ["O", 0.7956, 0.0892, 0.8386], ["Lu", 0.6459, 0.4661, 0.809], ["Y", 0.4785, 0.6517, 0.8097], ["O", 0.2031, 0.8671, 0.9014], ["O", 0.9613, 0.7635, 0.7692], ["Lu", 0.6501, 0.4772, 0.6875], ["O", 0.1484, 0.6496, 0.7146], ["O", 0.4581, 0.4428, 0.8351], ["O", 0.4513, 0.7862, 0.7792], ["O", 0.801, 0.9451, 0.7314], ["Lu", 0.1346, 0.9895, 0.6816], ["Y", 0.6244, 0.9682, 0.7512], ["Y", 0.9345, 0.0537, 0.8111], ["O", 0.1681, 0.3501, 0.9594], ["Lu", 0.9756, 0.6566, 0.684], ["O", 0.6381, 0.2901, 0.8385], ["Y", 0.1038, 0.9614, 0.8755], ["Y", 0.2564, 0.7433, 0.8713], ["O", 0.49, 0.5246, 0.9593], ["Y", 0.1874, 0.2063, 0.9312], ["O", 0.8336, 0.1234, 0.7765], ["O", 0.4929, 0.3311, 0.7787], ["O", 0.0642, 0.42, 0.7598], ["O", 0.0943, 0.1278, 0.7749]]}, "structure_after_r2scan": {"lattice_angstrom": [[9.567, 5.524, 0.0], [-9.567, 5.524, 0.0], [0.0, 0.0, 45.405]], "sites_fractional": [["Ga", 0.993, 0.4935, 0.6178], ["Ga", 0.162, 0.8264, 0.6183], ["Ga", 0.9967, 0.9974, 0.6156], ["Ga", 0.1643, 0.329, 0.6177], ["Ga", 0.3276, 0.6624, 0.6199], ["Ga", 0.3292, 0.1651, 0.6187], ["Ga", 0.4956, 0.4955, 0.6193], ["Ga", 0.6666, 0.8326, 0.6195], ["Ga", 0.4995, 0.9993, 0.61], ["Ga", 0.6634, 0.3314, 0.6186], ["Ga", 0.8272, 0.6608, 0.6186], ["Ga", 0.8277, 0.1622, 0.6174], ["N", 0.1631, 0.662, 0.6043], ["N", 0.329, 0.9959, 0.6043], ["N", 0.1644, 0.1639, 0.6028], ["N", 0.3319, 0.4998, 0.6044], ["N", 0.4969, 0.8295, 0.6046], ["N", 0.4961, 0.3303, 0.6043], ["N", 0.6619, 0.6642, 0.6047], ["N", 0.8287, 0.9966, 0.6031], ["N", 0.6642, 0.1669, 0.6025], ["N", 0.8292, 0.4959, 0.6033], ["N", 0.9971, 0.828, 0.604], ["N", 0.996, 0.3285, 0.6039], ["Ga", 0.1663, 0.6657, 0.5612], ["Ga", 0.3308, 0.9998, 0.5602], ["Ga", 0.1666, 0.167, 0.5605], ["Ga", 0.3336, 0.5, 0.5614], ["Ga", 0.4998, 0.8304, 0.5605], ["Ga", 0.4998, 0.3335, 0.5613], ["Ga", 0.6661, 0.666, 0.5615], ["Ga", 0.8325, 0.9995, 0.5606], ["Ga", 0.6685, 0.1691, 0.5597], ["Ga", 0.8331, 0.4998, 0.5609], ["Ga", 0.9991, 0.8319, 0.561], ["Ga", 1.0, 0.333, 0.561], ["N", 0.0, 0.5, 0.5466], ["N", 0.1667, 0.8333, 0.5466], ["N", 0.0, 0.0, 0.5466], ["N", 0.1667, 0.3333, 0.5466], ["N", 0.3333, 0.6667, 0.5466], ["N", 0.3333, 0.1667, 0.5466], ["N", 0.5, 0.5, 0.5466], ["N", 0.6667, 0.8333, 0.5466], ["N", 0.5, 0.0, 0.5466], ["N", 0.6667, 0.3333, 0.5466], ["N", 0.8333, 0.6667, 0.5466], ["N", 0.8333, 0.1667, 0.5466], ["Ga", 0.0, 0.5, 0.5035], ["Ga", 0.1667, 0.8333, 0.5035], ["Ga", 0.0, 0.0, 0.5035], ["Ga", 0.1667, 0.3333, 0.5035], ["Ga", 0.3333, 0.6667, 0.5035], ["Ga", 0.3333, 0.1667, 0.5035], ["Ga", 0.5, 0.5, 0.5035], ["Ga", 0.6667, 0.8333, 0.5035], ["Ga", 0.5, 0.0, 0.5035], ["Ga", 0.6667, 0.3333, 0.5035], ["Ga", 0.8333, 0.6667, 0.5035], ["Ga", 0.8333, 0.1667, 0.5035], ["N", 0.1667, 0.6667, 0.4894], ["N", 0.3333, 1.0, 0.4894], ["N", 0.1667, 0.1667, 0.4894], ["N", 0.3333, 0.5, 0.4894], ["N", 0.5, 0.8333, 0.4894], ["N", 0.5, 0.3333, 0.4894], ["N", 0.6667, 0.6667, 0.4894], ["N", 0.8333, 1.0, 0.4894], ["N", 0.6667, 0.1667, 0.4894], ["N", 0.8333, 0.5, 0.4894], ["N", 0.0, 0.8333, 0.4894], ["N", 1.0, 0.3333, 0.4894], ["Ga", 0.1667, 0.6667, 0.4463], ["Ga", 0.3333, 1.0, 0.4463], ["Ga", 0.1667, 0.1667, 0.4463], ["Ga", 0.3333, 0.5, 0.4463], ["Ga", 0.5, 0.8333, 0.4463], ["Ga", 0.5, 0.3333, 0.4463], ["Ga", 0.6667, 0.6667, 0.4463], ["Ga", 0.8333, 1.0, 0.4463], ["Ga", 0.6667, 0.1667, 0.4463], ["Ga", 0.8333, 0.5, 0.4463], ["Ga", 0.0, 0.8333, 0.4463], ["Ga", 1.0, 0.3333, 0.4463], ["N", 0.0, 0.5, 0.4322], ["N", 0.1667, 0.8333, 0.4322], ["N", 0.0, 0.0, 0.4322], ["N", 0.1667, 0.3333, 0.4322], ["N", 0.3333, 0.6667, 0.4322], ["N", 0.3333, 0.1667, 0.4322], ["N", 0.5, 0.5, 0.4322], ["N", 0.6667, 0.8333, 0.4322], ["N", 0.5, 0.0, 0.4322], ["N", 0.6667, 0.3333, 0.4322], ["N", 0.8333, 0.6667, 0.4322], ["N", 0.8333, 0.1667, 0.4322], ["Ga", 0.0, 0.5, 0.3891], ["Ga", 0.1667, 0.8333, 0.3891], ["Ga", 0.0, 0.0, 0.3891], ["Ga", 0.1667, 0.3333, 0.3891], ["Ga", 0.3333, 0.6667, 0.3891], ["Ga", 0.3333, 0.1667, 0.3891], ["Ga", 0.5, 0.5, 0.3891], ["Ga", 0.6667, 0.8333, 0.3891], ["Ga", 0.5, 0.0, 0.3891], ["Ga", 0.6667, 0.3333, 0.3891], ["Ga", 0.8333, 0.6667, 0.3891], ["Ga", 0.8333, 0.1667, 0.3891], ["N", 0.1667, 0.6667, 0.375], ["N", 0.3333, 1.0, 0.375], ["N", 0.1667, 0.1667, 0.375], ["N", 0.3333, 0.5, 0.375], ["N", 0.5, 0.8333, 0.375], ["N", 0.5, 0.3333, 0.375], ["N", 0.6667, 0.6667, 0.375], ["N", 0.8333, 1.0, 0.375], ["N", 0.6667, 0.1667, 0.375], ["N", 0.8333, 0.5, 0.375], ["N", 0.0, 0.8333, 0.375], ["N", 1.0, 0.3333, 0.375], ["H", 0.3333, 1.0, 0.3526], ["H", 0.1667, 0.1667, 0.3526], ["H", 0.3333, 0.5, 0.3526], ["H", 0.5, 0.8333, 0.3526], ["H", 0.6667, 0.6667, 0.3526], ["H", 0.6667, 0.1667, 0.3526], ["H", 0.8333, 0.5, 0.3526], ["H", 0.0, 0.8333, 0.3526], ["H", 1.0, 0.3333, 0.3526], ["Ga", 0.0007, 0.5039, 0.9989], ["Ga", 0.1721, 0.8377, 0.0013], ["Ga", 0.0079, 0.0042, 0.9991], ["Ga", 0.1692, 0.3374, 0.0003], ["Ga", 0.3335, 0.6696, 0.9997], ["Ga", 0.3389, 0.1717, 0.999], ["Ga", 0.4986, 0.5049, 0.0004], ["Ga", 0.6718, 0.8358, 0.0011], ["Ga", 0.5079, 0.0042, 0.9992], ["Ga", 0.6692, 0.3368, 0.0026], ["Ga", 0.8365, 0.6699, 0.0003], ["Ga", 0.8392, 0.168, 0.999], ["N", 0.168, 0.6686, 0.0143], ["N", 0.341, 0.006, 0.0138], ["N", 0.172, 0.171, 0.0138], ["N", 0.3338, 0.5039, 0.0146], ["N", 0.5031, 0.8357, 0.0137], ["N", 0.5011, 0.3383, 0.0143], ["N", 0.6692, 0.6681, 0.0145], ["N", 0.8401, 0.0031, 0.0139], ["N", 0.6733, 0.1696, 0.0142], ["N", 0.8372, 0.5043, 0.0148], ["N", 0.0034, 0.8369, 0.014], ["N", 0.0015, 0.3369, 0.0134], ["Ga", 0.1667, 0.6664, 0.057], ["Ga", 0.3349, 0.0013, 0.0568], ["Ga", 0.1675, 0.1672, 0.0567], ["Ga", 0.3333, 0.5005, 0.0572], ["Ga", 0.5, 0.8336, 0.0568], ["Ga", 0.4993, 0.3338, 0.0571], ["Ga", 0.667, 0.6666, 0.0572], ["Ga", 0.8347, 0.0009, 0.0568], ["Ga", 0.6677, 0.1664, 0.057], ["Ga", 0.8347, 0.5011, 0.0573], ["Ga", 0.0002, 0.834, 0.057], ["Ga", 0.9999, 0.3339, 0.0566], ["N", 0.0, 0.5, 0.0713], ["N", 0.1667, 0.8333, 0.0713], ["N", 0.0, 0.0, 0.0713], ["N", 0.1667, 0.3333, 0.0713], ["N", 0.3333, 0.6667, 0.0713], ["N", 0.3333, 0.1667, 0.0713], ["N", 0.5, 0.5, 0.0713], ["N", 0.6667, 0.8333, 0.0713], ["N", 0.5, 0.0, 0.0713], ["N", 0.6667, 0.3333, 0.0713], ["N", 0.8333, 0.6667, 0.0713], ["N", 0.8333, 0.1667, 0.0713], ["Ga", 0.0, 0.5, 0.1144], ["Ga", 0.1667, 0.8333, 0.1144], ["Ga", 0.0, 0.0, 0.1144], ["Ga", 0.1667, 0.3333, 0.1144], ["Ga", 0.3333, 0.6667, 0.1144], ["Ga", 0.3333, 0.1667, 0.1144], ["Ga", 0.5, 0.5, 0.1144], ["Ga", 0.6667, 0.8333, 0.1144], ["Ga", 0.5, 0.0, 0.1144], ["Ga", 0.6667, 0.3333, 0.1144], ["Ga", 0.8333, 0.6667, 0.1144], ["Ga", 0.8333, 0.1667, 0.1144], ["N", 0.1667, 0.6667, 0.1285], ["N", 0.3333, 1.0, 0.1285], ["N", 0.1667, 0.1667, 0.1285], ["N", 0.3333, 0.5, 0.1285], ["N", 0.5, 0.8333, 0.1285], ["N", 0.5, 0.3333, 0.1285], ["N", 0.6667, 0.6667, 0.1285], ["N", 0.8333, 1.0, 0.1285], ["N", 0.6667, 0.1667, 0.1285], ["N", 0.8333, 0.5, 0.1285], ["N", 0.0, 0.8333, 0.1285], ["N", 1.0, 0.3333, 0.1285], ["Ga", 0.1667, 0.6667, 0.1716], ["Ga", 0.3333, 1.0, 0.1716], ["Ga", 0.1667, 0.1667, 0.1716], ["Ga", 0.3333, 0.5, 0.1716], ["Ga", 0.5, 0.8333, 0.1716], ["Ga", 0.5, 0.3333, 0.1716], ["Ga", 0.6667, 0.6667, 0.1716], ["Ga", 0.8333, 1.0, 0.1716], ["Ga", 0.6667, 0.1667, 0.1716], ["Ga", 0.8333, 0.5, 0.1716], ["Ga", 0.0, 0.8333, 0.1716], ["Ga", 1.0, 0.3333, 0.1716], ["N", 0.0, 0.5, 0.1857], ["N", 0.1667, 0.8333, 0.1857], ["N", 0.0, 0.0, 0.1857], ["N", 0.1667, 0.3333, 0.1857], ["N", 0.3333, 0.6667, 0.1857], ["N", 0.3333, 0.1667, 0.1857], ["N", 0.5, 0.5, 0.1857], ["N", 0.6667, 0.8333, 0.1857], ["N", 0.5, 0.0, 0.1857], ["N", 0.6667, 0.3333, 0.1857], ["N", 0.8333, 0.6667, 0.1857], ["N", 0.8333, 0.1667, 0.1857], ["Ga", 0.0, 0.5, 0.2288], ["Ga", 0.1667, 0.8333, 0.2288], ["Ga", 0.0, 0.0, 0.2288], ["Ga", 0.1667, 0.3333, 0.2288], ["Ga", 0.3333, 0.6667, 0.2288], ["Ga", 0.3333, 0.1667, 0.2288], ["Ga", 0.5, 0.5, 0.2288], ["Ga", 0.6667, 0.8333, 0.2288], ["Ga", 0.5, 0.0, 0.2288], ["Ga", 0.6667, 0.3333, 0.2288], ["Ga", 0.8333, 0.6667, 0.2288], ["Ga", 0.8333, 0.1667, 0.2288], ["N", 0.1667, 0.6667, 0.2429], ["N", 0.3333, 1.0, 0.2429], ["N", 0.1667, 0.1667, 0.2429], ["N", 0.3333, 0.5, 0.2429], ["N", 0.5, 0.8333, 0.2429], ["N", 0.5, 0.3333, 0.2429], ["N", 0.6667, 0.6667, 0.2429], ["N", 0.8333, 1.0, 0.2429], ["N", 0.6667, 0.1667, 0.2429], ["N", 0.8333, 0.5, 0.2429], ["N", 0.0, 0.8333, 0.2429], ["N", 1.0, 0.3333, 0.2429], ["H", 0.3333, 1.0, 0.2654], ["H", 0.1667, 0.1667, 0.2654], ["H", 0.3333, 0.5, 0.2654], ["H", 0.5, 0.8333, 0.2654], ["H", 0.6667, 0.6667, 0.2654], ["H", 0.6667, 0.1667, 0.2654], ["H", 0.8333, 0.5, 0.2654], ["H", 0.0, 0.8333, 0.2654], ["H", 1.0, 0.3333, 0.2654], ["O", 0.6659, 0.342, 0.9625], ["Y", 0.9729, 0.5438, 0.7543], ["O", 0.8371, 0.6633, 0.9594], ["O", 0.2951, 0.0347, 0.782], ["O", 0.8228, 0.4414, 0.7888], ["O", 0.1754, 0.8341, 0.8388], ["O", 0.3296, 0.6642, 0.959], ["Y", 0.7588, 0.2215, 0.8071], ["Lu", 0.3612, 0.4827, 0.8741], ["O", 0.9886, 0.4879, 0.6585], ["Y", 0.8569, 0.431, 0.8716], ["Y", 0.4796, 0.1628, 0.7468], ["Y", 0.3021, 0.2611, 0.7989], ["O", 0.0241, 0.0199, 0.9582], ["O", 0.526, 0.0216, 0.9585], ["O", 0.5625, 0.5641, 0.8968], ["O", 0.4891, 0.3062, 0.7125], ["O", 0.6415, 0.6259, 0.7148], ["O", 0.5279, 0.0865, 0.8986], ["O", 0.4607, 0.7883, 0.7202], ["O", 0.3207, 0.4678, 0.7844], ["Lu", 0.7673, 0.2635, 0.6899], ["O", 0.9362, 0.8751, 0.8379], ["Y", 0.128, 0.9606, 0.7498], ["O", 0.4594, 0.8829, 0.8451], ["O", 0.0046, 0.5173, 0.9581], ["O", 0.9525, 0.2582, 0.7042], ["Y", 0.6563, 0.5011, 0.9381], ["Y", 0.5064, 0.6667, 0.687], ["O", 0.1816, 0.8466, 0.9612], ["Y", 0.8453, 0.0111, 0.6836], ["O", 0.6873, 0.3803, 0.9028], ["Y", 0.3252, 0.8318, 0.6941], ["O", 0.8388, 0.1542, 0.9578], ["O", 0.1279, 0.126, 0.7146], ["O", 0.491, 0.4853, 0.6606], ["O", 0.3001, 0.5767, 0.8397], ["Y", 0.0213, 0.7022, 0.933], ["Y", 0.3587, 0.8894, 0.8039], ["Lu", 0.1335, 0.4545, 0.8091], ["Lu", 0.6386, 0.0091, 0.8719], ["O", 0.985, 0.9892, 0.6557], ["O", 0.6639, 0.8382, 0.6602], ["O", 0.3058, 0.4849, 0.7114], ["O", 0.833, 0.4759, 0.7126], ["O", 0.6825, 0.8365, 0.9607], ["O", 0.0509, 0.5649, 0.895], ["Y", 0.5078, 0.2522, 0.8761], ["Y", 0.979, 0.7177, 0.816], ["O", 0.5615, 0.0684, 0.7825], ["O", 0.8233, 0.2166, 0.8928], ["Y", 0.3503, 0.0041, 0.9343], ["O", 0.9158, 0.7742, 0.9001], ["O", 0.3277, 0.6714, 0.6609], ["O", 0.162, 0.821, 0.6601], ["Y", 0.5106, 0.7006, 0.9334], ["Y", 0.8459, 0.9854, 0.9333], ["Lu", 0.9978, 0.2262, 0.8704], ["Y", 0.7557, 0.729, 0.8722], ["O", 0.1751, 0.3341, 0.6576], ["O", 0.305, 0.1462, 0.6583], ["O", 0.1623, 0.6544, 0.788], ["O", 0.0058, 0.067, 0.8956], ["Y", 0.2967, 0.6044, 0.7495], ["O", 0.7887, 0.1371, 0.6567], ["O", 0.6844, 0.661, 0.7908], ["Y", 0.3156, 0.305, 0.6906], ["O", 0.3399, 0.1719, 0.9579], ["O", 0.8082, 0.5808, 0.8459], ["O", 0.9584, 0.3731, 0.837], ["O", 0.9796, 0.8149, 0.7119], ["O", 0.6273, 0.1098, 0.7201], ["Y", 0.7005, 0.2078, 0.9346], ["O", 0.815, 0.6351, 0.6583], ["O", 0.292, 0.9823, 0.7183], ["O", 0.6779, 0.8671, 0.8958], ["Lu", 0.1253, 0.452, 0.6852], ["O", 0.1176, 0.2364, 0.8294], ["Y", 0.1605, 0.4983, 0.9324], ["O", 0.3462, 0.6383, 0.8996], ["Lu", 0.7913, 0.7446, 0.7445], ["O", 0.1788, 0.3524, 0.8974], ["O", 0.6601, 0.3188, 0.6584], ["O", 0.2957, 0.1446, 0.8934], ["Lu", 0.0021, 0.1959, 0.7449], ["O", 0.8004, 0.0793, 0.839], ["Lu", 0.6513, 0.4532, 0.8097], ["Y", 0.4856, 0.6353, 0.8086], ["O", 0.2044, 0.853, 0.9015], ["O", 0.9702, 0.7518, 0.769], ["Lu", 0.6499, 0.47, 0.688], ["O", 0.1495, 0.6412, 0.7152], ["O", 0.4611, 0.4227, 0.8361], ["O", 0.4621, 0.7756, 0.7799], ["O", 0.8084, 0.9407, 0.7319], ["Lu", 0.1377, 0.9848, 0.6821], ["Y", 0.6285, 0.9596, 0.7516], ["Y", 0.9377, 0.0421, 0.8112], ["O", 0.1695, 0.343, 0.9598], ["Lu", 0.9767, 0.6506, 0.6844], ["O", 0.6455, 0.278, 0.8396], ["Y", 0.1056, 0.9476, 0.8759], ["Y", 0.257, 0.7316, 0.8712], ["O", 0.4982, 0.5232, 0.9595], ["Y", 0.1867, 0.1962, 0.9319], ["O", 0.8362, 0.1115, 0.7773], ["O", 0.4994, 0.3186, 0.7796], ["O", 0.0654, 0.4049, 0.7611], ["O", 0.0964, 0.1146, 0.7755]]}, "definitions": "The barrier for holes is the channel's valence edge less the insulator's, and that for electrons is the insulator's conduction edge less the channel's. By our own rule, the glass's valence edge passes over one filled level for every 20 anions, which in oxides usually puts it 0.2 to 0.7 eV under the highest, and with nitrogen can put it further. Its conduction edge passes over up to as many empty levels that are spread over fewer than ten atoms.", "run_times": ["r²SCAN and HSE06 on the channel's crystal (4 atoms): 11 s on 16 vCPUs (Intel Xeon).", "melt, quench and vibrations of the glass with PET-MAD, 6 runs (100 atoms): 2,260 to 3,544 s each on 4 vCPUs (AMD EPYC).", "r²SCAN relaxation of the glass in the DFT code, 6 runs (100 atoms): 144 to 1,182 s each on 16 vCPUs (AMD EPYC, Intel Xeon).", "levels of the glass in the DFT code, once with HSE06 and twice with dielectric-dependent PBE0, 6 runs (100 atoms): 409 to 919 s each on 16 vCPUs (AMD EPYC, Intel Xeon).", "melt and quench of the insulator on the channel with PET-MAD, 10 runs (277 atoms): 638 to 1,367 s each on 16 vCPUs (AMD EPYC, Intel Xeon).", "r²SCAN relaxation of the stack in the DFT code, 10 runs (367 atoms): 310 to 1,149 s each on 16 vCPUs (AMD EPYC, Intel Xeon)."]}